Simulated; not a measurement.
{"formula": "LiNbO3", "space_group": "R3c", "property": "lattice thermal conductivity", "of": {"temperature_K": 600}, "method": {"name": "the phonons' Boltzmann equation with three-phonon, four-phonon and isotope scattering, and wave-like tunnelling between branches, on forces from r²SCAN", "program": "The DFT code, phono3py 4.13 and FourPhonon 1.3, with our own scripts for the force constants", "known_error": "In our tests near 300 K, some in PBEsol, crystals that were too anharmonic for this method or had imaginary modes came out at 0.3 to 4 times the measured value."}, "notes": ["Wavevectors q are in the reciprocal axes of the conventional cell.", "The remaining notes are on the crystal's structure and ground state.", "In a wide-gap oxide of Ti, V, Nb, Ta, Mo or W, the gap in r²SCAN is typically 0 to 15% below the measured edge of absorption, by our tests."], "caution": "Some of these results are doubtful; see the notes after them.", "values": {"conductivity_W_per_m_K": null}, "structure": {"cell": {"a": 5.138, "c": 13.885}, "sites": [["Li", "6a", 0, 0, 0], ["Nb", "6a", 0, 0, 0.218], ["O", "18b", 0.0448, 0.3436, 0.281]], "relaxed_in": "r²SCAN", "starting_structure": "a measured one from the Crystallography Open Database"}, "ground_state": {"method": "r²SCAN", "program": "dft", "energy_above_hull_meV_per_atom": 0, "magnetic_order": "none"}, "notes_on_the_results": {"notes": ["The conductivity isn't settled, since at 600 K the calculated widths of its phonons are on average 8.2% of their frequencies, and we trust this perturbation theory only up to 8%. Without four-phonon scattering, whose calculated rates are unsure once they are so high, the mean width would be 4.5%. The fitted force constants give no imaginary phonon.", "The solution itself came to 2.56 W/(m K), as a mean over directions. That and the figures below may be far off, and count as no values. In our tests, crystals that were too anharmonic mostly came out at 0.4 to 0.9 times their measured conductivities, but CuI at 4 times. The force constants were fitted to the forces in 142 randomly displaced supercells, with Born charges found by perturbation theory with r²SCAN.", "By direction, the solution came to 2.33 W/(m K) in the plane of a and b, and 3.02 along c.", "The heat capacity is 3.61 MJ/(m³ K). In displacements as large as classical thermal motion's, the cubic forces are 22% of the harmonic ones. The strongest bonds set that figure, which says little of a loosely held atom. Over all the modes, most of which carry little heat, the phonons' widths are on average 8.2% of their frequencies, and would be 4.5% without four-phonon scattering. Four-phonon collisions make 13% of the scattering of those that carry the heat.", "Half of the heat is carried by phonons below 94 cm⁻¹, and nine tenths below 361, in a spectrum that reaches 887 and whose widest gap runs from 499 to 573. Half is carried by free paths of over 5.4 nm, in modes that hold 1.1% of the heat capacity. Half is carried by phonons that are faster than 3.7 km/s, and half by those that live longer than 1.3 ps. These medians follow whichever modes still carry the heat, so more scattering can raise them.", "By frequency, in steps of 100 cm⁻¹ from zero, the shares of the heat are 54, 31, 3, 3, 3 and 1%, with 5% above 600. By branch, counted from the lowest at each wavevector, the first 6 carry 22, 29, 30, 2, 2 and 2%, and the other 24 together 14%.", "These are the 8 modes with the largest shares of the heat on this mesh of 1,089 wavevectors, each with its number of equivalent wavevectors, its frequency, speed and lifetime, and their joint share: branch 3 at q = (1/11, 0, 0), ×6, 47 cm⁻¹, 6.8 km/s, 5.0 ps, 4.5%; branch 2 at q = (1/11, 0, 0), ×6, 31 cm⁻¹, 4.7 km/s, 9.0 ps, 3.8%; branch 3 at q = (0, 0, 1/3), ×2, 57 cm⁻¹, 7.0 km/s, 8.4 ps, 3.6%; branch 1 at q = (0, 1/11, 1/3), ×6, 42 cm⁻¹, 3.8 km/s, 9.9 ps, 2.8%; branch 2 at q = (1/11, 0, 1/3), ×6, 42 cm⁻¹, 3.9 km/s, 8.6 ps, 2.5%; branch 3 at q = (0, 1/11, 1/3), ×6, 75 cm⁻¹, 6.9 km/s, 2.7 ps, 2.5%; branch 1 at q = (1/11, 0, 0), ×6, 25 cm⁻¹, 3.8 km/s, 7.6 ps, 2.1%; branch 3 at q = (1/11, 0, 1/3), ×6, 73 cm⁻¹, 6.5 km/s, 2.5 ps, 2.1%. The modes nearest Γ also stand for the longer waves that the mesh misses, so their shares, and those of the lowest frequencies, depend on the mesh.", "It would be 13% higher without four-phonon scattering, the same with one isotope of each element, and the same by relaxation times. Tunnelling between modes gives 29% of it, or 0.75 W/(m K), which is left out of the shares of the heat above. Tunnelling isn't calculated again for any figure in grains, with one isotope or without four-phonon scattering. Our own correction for the longest sound waves, which phono3py's mesh samples poorly, gives 8% of the conductivity. In grains of 100 nm, whose walls scatter every phonon, it is 2.35 W/(m K), or 92% as much.", "At 600 K its phonons are strongly damped. Heat then also shifts their frequencies, which is left out, and can change the value by a third or more.", "A separate calculation of its harmonic spectrum, by frozen waves, found no imaginary mode at its own wavevectors."]}, "run_times": {"this_property": ["Drawing of randomly displaced supercells: 2 s on 4 vCPUs (AMD EPYC).", "r²SCAN single point, 144 runs: from 7 s (30 atoms, 9 k-points) to 51 s (50 atoms, 9 k-points) on 4 vCPUs, summing to 56 min.", "r²SCAN single point, 2 runs (50 atoms, 12 k-points): 14 to 16 s each on 16 vCPUs (AMD EPYC).", "r²SCAN DFPT permittivity and Born charges with their ground state (10 atoms, 108 k-points, 144-point k-mesh for the field's response in a reduced basis): 91 s on 4 vCPUs (AMD EPYC).", "phono3py and FourPhonon, phonon Boltzmann transport with three-phonon scattering and randomly sampled four-phonon processes, after a fit of force constants to given forces (10 atoms, 1,089 three-phonon q-points): 3.5 min on 16 vCPUs (AMD EPYC).", "Together these used 4.9 vCPU-hours."]}}